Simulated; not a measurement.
{"property": "binding energies and charge levels of a defect pair", "host": "wurtzite GaN", "formula": "GaN", "space_group": "P6_3mc", "defect": "Al on a site of Ga next to Be on a site of Ga", "symbol": "Al_Ga–Be_Ga", "method": "The defects' values and the gaps are calculated by DFT, and not measured. The main ones are the hybrid HSE06's, with r²SCAN's beside them where those were obtained. The program is the DFT code, a plane-wave PAW code, at 420 eV, with one mean-value k-point in each supercell. In every functional the cell is held at r²SCAN's lattice, and the host's sites and the distances between them are r²SCAN's. At each charge r²SCAN relaxed many starts in the small cell (sites, bonds made or broken, spins and random moves), and the best of those in the main cell. HSE06 then relaxed the best few at the charges that might be stable, with further starts where a carrier might settle on one atom. Charged cells have Kumagai and Oba's correction (Phys. Rev. B 89, 195205), by our own code, with the static permittivity. Band edges are the perfect crystal's in the same functional, a hybrid's from a coarse mesh plus r²SCAN's change to a fine one, and they aren't shifted to the measured gap. As a check of the size, r²SCAN's lowest structures were relaxed again in the large cell. There is no spin–orbit coupling, dispersion term or vibrational energy. Each run's spin is collinear and fixed. Open shells with no net spin were tried only on dangling bonds in a covalent crystal, or where some moments had turned over by themselves. Holes on separate anions were mostly tried only with parallel spins, so their net spin is undecided.", "known_error": "Against 60 measured levels of pairs, most of them in Si and none a deep one in an oxide, this method's HSE06 missed by 0.09 eV on average and by at most 0.42, so close levels or spins may be in the wrong order, and 14 of the 60 came out metastable or at or beyond a band's edge. Against 18 measured binding energies HSE06 missed by 0.21 eV on average and by at most 0.74, nearly always binding too strongly. Other functionals' values weren't checked against measurements. Levels in wide-gap oxides and nitrides are probably less sure, since they move with the share of exact exchange. The large cell moved about 95% of r²SCAN's levels and bindings by 0.09 eV or less, though it tends to move a layered host's further. Searching 61 defects again, with three times the random moves, found a lower state in HSE06 for 5 of them, by 0.2 to 0.5 eV, and at 7 of 183 stable charges.", "definitions": "The two parts are nearest neighbours of their kinds of site, and an interstitial lies beside its partner or on an atom beside it. A binding energy is the separate parts' energy less the pair's, so it's positive where they attract. At a fixed charge the parts share it in the cheapest way that their counted states allow, which may leave a hole (h⁺) or an electron (e⁻) to the crystal. At a given Fermi level each has its own stable charge, and electrons come and go at that level. A neutral defect is the lowest of its neutral state and its charged ones with their carriers given to the crystal, at the band's edge or self-trapped. Each charge has the lowest sites, shape and spin that were found for it, so a level may join states on unlike sites. Levels are thermodynamic. Stable charges, structures and unlabelled values are HSE06's. A level at or just beyond an edge is of a localised state, and may lie inside the real gap, above all where HSE06's is too narrow. Another functional's values are for the same charges, from its own valence band, and may lie outside its own gap. They're left out where no such state was obtained in it, or its lowest isn't counted. A state isn't counted if a carrier has over 30% of its weight spread on the far half of the atoms, so shallow, hydrogen-like levels are missing, and such a donor or acceptor shows as charged across the gap. Nor is one in which the host breaks down at an extreme charge, by joining its anions with more holes than the parts bring or by further atoms leaving their sites, though most that have a milder charge's shape do count, as do most pairs with v_O at +2. Such states weren't searched in full. A state's energy is its cell's less the perfect cell's, with its electrons exchanged at the valence band's top and no reservoir for its atoms. Its nearest atoms are in Å from its middle. An atom's moment is the spin in its share of the cell, which can be a neighbour's dangling bond's. A small v is a vacancy.", "notes_with_values_in_HSE06_unless_they_name_another_method": [], "band_gap_eV": {"HSE06": 3.2, "r2SCAN": 2.35}, "binding_energies": {"at_fixed_charge": [{"reaction": "Al_Ga(0) + Be_Ga(0) → Al_Ga–Be_Ga(0)", "binding_eV": {"HSE06": 0.0, "r2SCAN": 0.02}}, {"reaction": "Al_Ga(0) + Be_Ga(-1) → Al_Ga–Be_Ga(-1)", "binding_eV": {"HSE06": -0.02, "r2SCAN": -0.02, "r2SCAN_in_the_large_cell": -0.02}}], "by_fermi_level_in_HSE06": [{"fermi_level": "the valence band's top", "reaction": "Al_Ga(0) + Be_Ga(0) → Al_Ga–Be_Ga(0)", "binding_eV": {"HSE06": 0.0}}, {"fermi_level": "mid-gap", "reaction": "Al_Ga(0) + Be_Ga(-1) → Al_Ga–Be_Ga(-1)", "binding_eV": {"HSE06": -0.02}}, {"fermi_level": "the conduction band's bottom", "reaction": "Al_Ga(0) + Be_Ga(-1) → Al_Ga–Be_Ga(-1)", "binding_eV": {"HSE06": -0.02}}], "between_neutral_defects_in_HSE06": {"binding_eV": {"HSE06": 0.0}, "with_their_carriers_in_the_crystal": []}, "further_apart_in_r2SCAN": {"charge": -1, "about": "Some pairings beyond nearest neighbours, on the nearest pair's kinds of site, each relaxed once at its spin, with no search. A negative energy means that it's bound more strongly.", "pairings": [{"sites_apart_Å": 4.5, "energy_above_the_nearest_pair_eV": {"r2SCAN": -0.03}}, {"sites_apart_Å": 4.5, "energy_above_the_nearest_pair_eV": {"r2SCAN": -0.02}}]}}, "stable_charges_in_HSE06": [0, -1], "charge_transition_levels": [{"transition": "(0/-1)", "above_valence_band_eV": {"HSE06": 0.43, "r2SCAN": -0.05, "r2SCAN_in_the_large_cell": -0.08}, "below_conduction_band_in_HSE06_eV": 2.77}], "parts_alone": {"Al_Ga": {"stable_charges_in_HSE06": [0], "charge_transition_levels": []}, "Be_Ga": {"stable_charges_in_HSE06": [0, -1], "charge_transition_levels": [{"transition": "(0/-1)", "above_valence_band_eV": {"HSE06": 0.41, "r2SCAN": -0.09}, "below_conduction_band_in_HSE06_eV": 2.79}]}}, "states": [{"method": "HSE06", "charge": 0, "stable_for_fermi_levels_eV": [0.0, 0.43], "net_spin_μB": 1, "structure": "One Be lies 0.45 Å from a 4-fold site of Ga, with 3 N at 1.71 Å. One Al lies on a 4-fold site of Ga, with 4 N at 1.88 to 1.90 Å. Those two atoms are 3.60 Å apart. Its largest moments, in μB, are 0.79 on N.", "energy_eV": {"HSE06": 6935.926}, "of_which_Kumagai_Oba_correction_eV": 0, "nearest_atoms": ["Be 0.82 -0.48 -1.53", "Al -0.82 0.48 1.53", "N -0.65 0.38 -1.70", "N 2.30 0.38 -1.70", "N 0.82 -2.18 -1.71", "N -2.32 -0.45 0.89", "N -0.77 2.24 0.89", "N 0.78 -0.45 1.15", "N -0.78 0.45 3.43"], "next_state_found": {"method": "HSE06", "higher_by_eV": {"HSE06": 0.05}, "net_spin_μB": 1, "structure": "One Be lies 0.44 Å from a 4-fold site of Ga, with 3 N at 1.71 to 1.72 Å. One Al lies on a 4-fold site of Ga, with 4 N at 1.89 to 1.92 Å. Those two atoms are 2.91 Å apart. Its largest moments, in μB, are 0.79 on N."}}, {"method": "HSE06", "charge": -1, "stable_for_fermi_levels_eV": [0.43, 3.2], "net_spin_μB": 0, "structure": "One Be lies on a 4-fold site of Ga, with 4 N at 1.82 to 1.86 Å. One Al lies on a 4-fold site of Ga, with 4 N at 1.88 to 1.93 Å. Those two atoms are 3.10 Å apart.", "energy_eV": {"HSE06": 6936.352}, "of_which_Kumagai_Oba_correction_eV": 0.293, "nearest_atoms": ["Be 0.78 -0.45 -1.27", "Al -0.78 0.45 1.27", "N -0.71 0.41 -1.88", "N 2.27 0.41 -1.87", "N 0.78 -2.18 -1.87", "N 0.74 -0.43 0.59", "N -2.36 -0.43 0.69", "N -0.81 2.26 0.69", "N -0.80 0.46 3.20"]}], "search": {"charges_tried": [-3, -2, -1, 0, 1], "r2SCAN_relaxations_in_the_small_cell": 291, "r2SCAN_relaxations_in_the_main_cell": 16, "HSE06_relaxations": 13}, "host_crystal": {"lattice": "relaxed in r²SCAN", "primitive_cell_Å": ["3.1830 0.0000 0.0000", "-1.5915 2.7566 0.0000", "0.0000 0.0000 5.1833"], "atoms_Å": ["Ga 0.0000 1.8377 0.0001", "Ga 1.5915 0.9189 2.5917", "N 0.0000 1.8377 1.9530", "N 1.5915 0.9189 4.5447"], "static_permittivity_in_r2SCAN_xx_yy_zz": [9.6, 9.6, 10.6], "supercells": {"small": {"atoms": 72, "nearest_image_Å": 9.9}, "main": {"atoms": 156, "nearest_image_Å": 12.6, "matrix": [[3, -1, 1], [-2, -3, 2], [1, -2, -2]], "k_point": [0.23, 0.27, 0.25]}, "large": {"atoms": 312, "nearest_image_Å": 16.4}}}, "run_times": ["search of many r²SCAN relaxations, four at a time, in the small cell, 8 runs (72 atoms): 634 to 1,173 s each on 16 vCPUs (AMD EPYC).", "r²SCAN relaxation, in the main cell, 21 runs: 49 to 184 s each on 8 vCPUs (AMD EPYC, Intel Xeon).", "HSE06 band edges, in the primitive cell (4 atoms): 11 s on 32 vCPUs (AMD EPYC).", "r²SCAN band edges, in the primitive cell, 2 runs (4 atoms): 6 to 9 s each on 32 vCPUs (AMD EPYC).", "HSE06 relaxation, in the main cell, 14 runs: 6 to 28 s each on one H100.", "r²SCAN relaxation, in the large cell: 58 s on 32 vCPUs (AMD EPYC).", "r²SCAN relaxation, in the large cell, 2 runs: 5 to 9 s each on one H100."]}